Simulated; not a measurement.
{"formula": "V3SnC", "space_group": "Cmcm", "property": "Bader charges", "method": {"name": "r²SCAN, with Bader's analysis of the density", "program": "our DFT code", "known_error": "In our tests on over 100 crystals, our DFT code's and VASP's mean charges of an element differed by 0.01 e in the median, and by about 0.3 e at most, in perchlorates, where our DFT code's match a calculation with all the electrons."}, "notes": ["Sites are numbered by element in the order of the structure's list, and are given only where an element's atoms differ by 0.05 e or more.", "A Bader charge is not an oxidation state: in a salt it's usually smaller, and in an alloy it also counts how the atoms share the space.", "Our own script averages the atoms' charges, and gives any maximum of the density on a bond between two like atoms of a non-metal or metalloid to those atoms.", "Electrons between the atoms, as in an electride, count as an atom's unless the density has a maximum there.", "The values leave out spin–orbit coupling.", "The remaining notes are on the crystal's structure and ground state.", "r²SCAN puts grey tin, the reference for Sn, about 0.1 eV per atom too far below white tin, the metal (against the real difference in Mehl et al., arXiv:2010.07168). So a metal's formation energy can be about 0.1 eV too high for each Sn atom, as our fit to measured intermetallics also finds, with a wide scatter. That changes its energy above the hull only where elemental Sn is a competing phase."], "caution": "The crystal's structure or ground state is in some doubt; see the notes after the results.", "structure": {"cell": {"a": 3.073, "b": 11.118, "c": 8.035}, "sites": [["V", "4c", 0, 0.0227, 0.25], ["V", "8f", 0, 0.3862, 0.0472], ["Sn", "4c", 0, 0.7393, 0.25], ["C", "4a", 0, 0, 0]], "relaxed_in": "r²SCAN", "starting_structure": "a calculated one from the Alexandria database"}, "values": {"mean_charges_e": {"V": 0.98, "Sn": -1.0, "C": -1.93}, "charges_of_unlike_sites_e": {"V1": 0.92, "V2": 1.01}, "mean_basin_volumes_Å3": {"V": 11.0, "Sn": 24.3, "C": 11.5}}, "ground_state": {"method": "r²SCAN", "program": "our DFT code", "energy_above_hull_meV_per_atom": 59, "magnetic_order": "antiferromagnetic"}, "notes_on_the_results": {"notes": ["The remaining notes are on the crystal's structure and ground state.", "DFT often gives a metal weak moments that the real one lacks, so this one's may not be real."]}, "run_times": {"this_property": ["Our DFT code, r²SCAN single point with Bader charges (10 atoms, 648 k-points, spin-polarised): 2.0 min on 16 vCPUs (AMD EPYC)."]}}